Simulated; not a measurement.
{"formula": "Pd3In", "space_group": "I4/mmm", "property": "orbital make-up of the electronic states", "method": {"name": "r²SCAN, with Löwdin's projections of the states", "program": "our DFT code", "known_error": "In our tests on 61 crystals, our DFT code and VASP agreed within 0.05 eV on a centre and 1 point on a share nine times in ten, but another choice of orbitals often changes a share by 10 to 60% of itself, and typically moves a centre by 0.1 eV, or by 0.3 for an early metal's d and 0.7 for a metal's p."}, "notes": ["Our DFT code projects the states on free atoms' orbitals, made orthogonal by Löwdin's method, and our own script averages over energy, so counts and shares are approximate.", "A shell's centre is the mean energy of the middle 80% of its filled states, over all its element's atoms, and its marks are the means around their 10% and 90% points. Its count includes its share of the bonds, so a formally empty shell has one too.", "Energies are from the Fermi level, and states are counted down to −12 eV, or −17 for In 5s and In 5p. A shell may have gaps between its marks, so its centre is a mean and needn't be a level. Weight in a distant band can pull a mark far out, and the centre too.", "Densities of states are of both spins, and are converged to about 5%, except beside narrow peaks and in dips. Those at the Fermi level are averaged over about 0.1 eV, so beside a steep edge they take in its tail.", "The rest of the states lies in shells that aren't named, such as most elements' outer s, or in no orbital, as between the atoms. Most metals' empty p shells aren't projected on, so their neighbours' counts and shares take in part of that weight.", "These states are calculated without spin–orbit coupling, which would split In 5p."], "structure": {"cell": {"a": 4.08, "c": 15.349}, "sites": [["Pd", "4c", 0, 0.5, 0], ["Pd", "4d", 0, 0.5, 0.25], ["Pd", "4e", 0, 0, 0.1261], ["In", "4e", 0, 0, 0.375]], "relaxed_in": "r²SCAN", "starting_structure": "a calculated one from the Materials Project"}, "values": {"filled_shells": {"Pd 4d": {"electrons_per_atom": 9.4, "centre_eV": -2.53, "lower_mark_eV": -4.3, "upper_mark_eV": -0.8}, "In 5s": {"electrons_per_atom": 1.1, "centre_eV": -6.0, "lower_mark_eV": -7.8, "upper_mark_eV": -0.9}, "In 5p": {"electrons_per_atom": 1.9, "centre_eV": -3.64, "lower_mark_eV": -5.6, "upper_mark_eV": -1.2}}, "states_at_the_fermi_level_per_eV_per_atom": 0.19, "mean_states_per_eV_per_atom_in_ranges_from_the_fermi_level": {"−1.5 to 0 eV": 1.31, "−0.3 to 0 eV": 0.68, "0 to 0.3 eV": 0.15, "0 to 1.5 eV": 0.31}, "shares_at_the_fermi_level_percent": {"Pd 4d": 59, "In 5p": 17, "In 5s": 11, "the rest": 14}, "states_at_the_fermi_level_per_eV_per_atom_of_its_element": {"Pd 4d": 0.15, "In 5s": 0.085, "In 5p": 0.13}}, "ground_state": {"method": "r²SCAN", "program": "our DFT code", "energy_above_hull_meV_per_atom": 0, "magnetic_order": "none"}, "notes_on_the_results": {"notes": ["Within 1.5 eV of the Fermi level the density of states, per eV and atom and averaged over about 0.1 eV, is highest (2.51) at the lower end of that range. Within 1.5 eV of the Fermi level it is lowest (0.15) at +0.10 eV."]}, "run_times": {"this_property": ["Our DFT code, r²SCAN single point with density of states (8 atoms, 9×9×9 k-mesh, 17×17×17 k-mesh for the density of states): 33 s on 16 vCPUs (Intel Xeon)."]}}